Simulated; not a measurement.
{"material": "amorphous Si₃₈Al₃₃Hf₂₉ oxide", "nominal_atomic_percent": {"Al": 11.64, "Hf": 10.23, "O": 64.73, "Si": 13.4}, "how_its_cells_were_made": "The learned potential PET-MAD-S 1.6 cooled 6 melts of about 101 atoms (starting temperature 3800 to 4500 K) at 84 to 98 K/ps, with its pressure corrected to DFT's, to 45% of their starting temperature, and then to 300 K in a few ps. VASP, in r²SCAN+rVV10 without spin, then relaxed each glass's atoms and volume at 0 K. Springs kept the hot anions from pairing. So fast a quench leaves more disorder than a real glass has, and the composition may really crystallise or unmix.", "cell": "Number 1 of 6. One cell's values scatter about the glass's.", "atoms_in_the_cell": {"Al": 12, "Hf": 10, "O": 64, "Si": 13}, "structure": {"method": "A learned potential's quench, last relaxed in r²SCAN+rVV10 by our DFT code.", "cubic_cell_side_angstrom": 10.613, "positions_angstrom": {"Al": [[2.79, 7.37, 9.5], [6.05, 9.08, 1.55], [6.99, 0.52, 10.56], [8.22, 9.34, 4.13], [0.21, 10.23, 5.15], [7.52, 6.74, 2.61], [2.03, 6.13, 1.37], [10.24, 5.43, 7.42], [1.29, 10.54, 2.19], [3.71, 3.28, 7.64], [10.56, 0.7, 10.32], [10.15, 3.12, 5.96]], "Hf": [[9.44, 4.49, 2.47], [8.91, 8.97, 0.64], [0.16, 8.76, 7.85], [7.17, 4.02, 0.09], [10.08, 6.07, 10.38], [2.37, 8.02, 4.11], [2.11, 4.75, 4.92], [8.58, 1.09, 7.7], [5.25, 5.08, 4.98], [3.43, 8.85, 7.14]], "O": [[8.69, 2.16, 5.75], [0.76, 4.49, 6.38], [0.07, 3.67, 4.13], [8.89, 4.56, 6.55], [7.74, 8.59, 2.6], [5.18, 9.75, 7.41], [7.49, 5.0, 2.2], [2.13, 2.88, 8.18], [10.6, 10.16, 1.06], [5.11, 9.08, 3.03], [6.85, 2.24, 0.36], [0.35, 4.7, 8.92], [6.13, 6.04, 9.78], [5.2, 4.61, 0.96], [7.98, 0.28, 1.54], [10.04, 7.02, 6.6], [3.33, 1.06, 10.01], [8.97, 0.43, 9.63], [1.4, 6.69, 10.39], [10.17, 2.45, 7.75], [5.36, 0.05, 0.83], [6.14, 6.82, 4.17], [0.96, 10.34, 9.22], [6.02, 7.19, 1.49], [7.08, 9.22, 0.01], [9.7, 8.6, 4.7], [2.75, 0.04, 7.54], [8.99, 6.22, 3.93], [0.54, 1.45, 5.22], [1.23, 9.74, 3.72], [0.94, 1.6, 2.5], [3.71, 4.34, 6.18], [0.91, 6.59, 4.53], [6.82, 9.15, 5.1], [9.1, 4.34, 0.37], [9.71, 10.26, 6.83], [8.77, 5.88, 8.6], [2.82, 4.7, 2.02], [4.15, 8.49, 5.25], [7.42, 3.63, 8.65], [2.89, 10.47, 1.61], [9.01, 2.57, 2.46], [6.74, 0.72, 8.76], [4.67, 1.88, 7.44], [1.4, 9.05, 6.04], [4.47, 4.42, 8.73], [6.97, 1.57, 3.75], [6.8, 0.97, 6.37], [4.92, 4.02, 3.43], [2.48, 2.95, 4.21], [9.84, 8.13, 9.55], [4.2, 7.02, 8.16], [6.38, 5.66, 7.21], [3.74, 6.66, 0.24], [3.45, 6.18, 4.52], [2.25, 7.59, 2.3], [4.06, 2.3, 1.57], [8.86, 7.02, 1.13], [0.36, 5.46, 1.64], [6.46, 3.56, 5.53], [9.13, 0.2, 3.85], [0.49, 2.32, 10.21], [1.79, 7.65, 8.03], [3.28, 9.09, 9.47]], "Si": [[5.64, 0.65, 7.54], [2.6, 10.55, 9.13], [10.0, 7.03, 4.93], [1.06, 2.29, 3.9], [4.16, 3.83, 2.04], [0.71, 3.09, 8.82], [8.3, 1.21, 2.83], [5.58, 8.41, 4.4], [5.21, 6.2, 0.54], [3.92, 0.83, 0.92], [7.13, 2.15, 5.25], [5.21, 5.78, 8.4], [7.8, 4.88, 7.72]]}}, "density": {"method": "The volume that VASP's r²SCAN+rVV10 gave after the learned potential's quench.", "known_error": "It was 4% from the measured density (root mean square) in 45 oxide glasses and dense films.", "g_per_cm3": 4.86}, "thermal_conductivity": {"method": "Calculated by the harmonic theory of Allen and Feldman, in r²SCAN+rVV10 without spin, by our plane-wave PAW DFT code. That relaxed the cell's atoms again at its volume, to 0.003 eV/Å, and found its force constants by perturbation theory, at 500 eV and Γ. They were interpolated to 4×4×4 wavevectors, with the long-ranged forces of the Born charges. A mode's diffusivity sums its couplings to the others by the heat flux, and we gave that sum's delta function a Gaussian's standard deviation of 1.4 meV, which is four spacings of the lower half of the modes. The modes have Bose–Einstein statistics, and the structure is frozen at every temperature. Anharmonicity, the long free paths of sound waves, any electrons' heat and a film's interfaces are left out.", "known_error": "It usually reads low, and it failed its check on films. For about 55 bulk oxide glasses at room temperature, it gave a median 0.8 of the measured value, and 0.65 to 1.1 for eight in ten. About a quarter of those were measured as diffusivities, which we multiplied by our own heat capacities. For 19 oxide and nitride films the median was 0.8 too, but that range was 0.5 to 1.6, and it predicted the changes between one laboratory's films no better than assuming none. In–Zn and In–Ga–Zn oxides read 0.45 to 0.75, and no oxide of Hf or Zr could be checked. Other temperatures are nearly unchecked, and the cold values can be much lower still, as Si₃N₄'s was at 100 K.", "at_300_k_w_per_m_k": 0.808, "along_x_y_and_z_at_300_k_w_per_m_k": [0.854, 0.79, 0.78], "by_temperature_w_per_m_k": {"100 K": 0.365, "150 K": 0.53, "200 K": 0.652, "250 K": 0.742, "300 K": 0.808, "400 K": 0.896, "500 K": 0.949, "600 K": 0.982}}, "dielectric_response": {"method": "Perturbation theory in r²SCAN+rVV10 by our DFT code, on a shifted 2×2×2 mesh, with the ions' part from the harmonic modes at Γ. One soft mode can dominate that part in a cell.", "known_error": "These weren't themselves checked against measurements. In 356 oxide cells both constants were a median 2% above those of a method in VASP, whose static constant erred by about 25% against measured oxides. That one was 1.6 to 1.8 times too high for five of nine films with much La or Zr, and only 0.4 to 0.6 of the four highest measured constants, those of Nb₂O₅, SrTa₂O₆, LaLuO₃ and a bismuth borate.", "electronic_dielectric_constant": 3.04, "static_dielectric_constant": 9.47, "mean_born_charges_e": {"Al": 2.95, "Hf": 4.47, "O": -1.93, "Si": 3.33}}, "run_times": ["r²SCAN+rVV10 relaxation, perturbation theory with a field and Allen–Feldman sums in our DFT code (99 atoms): 488 s on 16 vCPUs (AMD EPYC)."]}